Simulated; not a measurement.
{"formula": "CsGeTaSe5", "space_group": "P-1", "property": "orbital make-up of the electronic states", "method": {"name": "r²SCAN+rVV10, with Löwdin's projections of the states", "program": "our DFT code", "known_error": "In our tests on 61 crystals, our DFT code and VASP agreed within 0.05 eV on a centre and 1 point on a share nine times in ten, but another choice of orbitals often changes a share by 10 to 60% of itself, and typically moves a centre by 0.1 eV, or by 0.3 for an early metal's d and 0.7 for a metal's p."}, "notes": ["Our DFT code projects the states on free atoms' orbitals, made orthogonal by Löwdin's method, and our own script averages over energy, so counts and shares are approximate.", "A shell's centre is the mean energy of the middle 80% of its filled states, over all its element's atoms, and its marks are the means around their 10% and 90% points. Its count includes its share of the bonds, so a formally empty shell has one too.", "Energies are from the valence-band top, and states are counted down to −17 eV. A shell may have gaps between its marks, so its centre is a mean and needn't be a level. Weight in a distant band can pull a mark far out, and the centre too.", "The shares of the highest filled and the lowest empty state are means over any states that are degenerate with them. Those within 0.3 eV can differ, since a flatter band nearby can outweigh that state.", "The rest of the states lies in shells that aren't named, such as most elements' outer s, or in no orbital, as between the atoms. Most metals' empty p shells aren't projected on, so their neighbours' counts and shares take in part of that weight.", "The empty d shell of Cs isn't projected on, so the other atoms' shares take in part of that weight.", "These states are calculated without spin–orbit coupling, which would split Cs 5p, Se 4p and Ta 5d."], "caution": "The crystal's structure or ground state is in some doubt; see the notes after the results.", "structure": {"cell": {"a": 7.329, "b": 7.367, "c": 9.493, "alpha": 70.82, "beta": 78.05, "gamma": 74.62}, "sites": [["Cs", "2i", 0.0861, 0.379, 0.3198], ["Ge", "2i", 0.4786, 0.7064, 0.3787], ["Ta", "2i", 0.2606, 0.9727, 0.9964], ["Se", "2i", 0.067, 0.7649, 0.9653], ["Se", "2i", 0.1864, 0.8797, 0.2925], ["Se", "2i", 0.2803, 0.115, 0.7035], ["Se", "2i", 0.4259, 0.6186, 0.6486], ["Se", "2i", 0.4272, 0.2557, 0.9931]], "relaxed_in": "r²SCAN+rVV10", "starting_structure": "a calculated one from the Open Quantum Materials Database"}, "values": {"filled_shells": {"Cs 5p": {"electrons_per_atom": 6.0, "centre_eV": -7.82, "lower_mark_eV": -8.1, "upper_mark_eV": -7.6}, "Ge 4s": {"electrons_per_atom": 1.3, "centre_eV": -9.22, "lower_mark_eV": -14.3, "upper_mark_eV": -5.6}, "Ge 4p": {"electrons_per_atom": 2.3, "centre_eV": null, "lower_mark_eV": null, "upper_mark_eV": -1.7}, "Ta 5d": {"electrons_per_atom": 3.6, "centre_eV": null, "lower_mark_eV": null, "upper_mark_eV": -1.1}, "Se 4p": {"electrons_per_atom": 4.5, "centre_eV": -2.15, "lower_mark_eV": -4.7, "upper_mark_eV": -0.4}}, "shares_within_0.3_eV_of_the_valence_band_top_percent": {"Se 4p": 93, "Ta 5d": 3, "Ge 4p": 1, "the rest": 3}, "shares_within_0.3_eV_of_the_conduction_band_bottom_percent": {"Ta 5d": 72, "Se 4p": 19, "the rest": 8}, "shares_of_the_highest_filled_state_percent": {"Se 4p": 92, "Ta 5d": 3, "Ge 4p": 2, "the rest": 3}, "shares_of_the_lowest_empty_state_percent": {"Ta 5d": 78, "Se 4p": 14, "the rest": 8}}, "ground_state": {"method": "r²SCAN+rVV10", "program": "our DFT code", "energy_above_hull_meV_per_atom": 0, "magnetic_order": "none"}, "notes_on_the_results": {"notes": ["Part of Ge 4p lies far down, among the s bands, which pull its lower mark down to −12.8 eV, and can pull its centre too, which comes out at −5.46 eV, so neither is given as a value.", "Part of Ta 5d lies far down, among the s bands, which pull its lower mark down to −8.7 eV, and can pull its centre too, which comes out at −2.93 eV, so neither is given as a value.", "The highest energy at which Cs 5p holds most of the states is −7.62 eV, with no empty range between that and the next filled states.", "The remaining notes are on the crystal's structure and ground state.", "At its size, the gap in r²SCAN+rVV10 is typically 20 to 40% too narrow, by our tests, and can be under half the real one."]}, "run_times": {"this_property": ["Our DFT code, r²SCAN+rVV10 single point with density of states (16 atoms, 80 k-points, 448-point k-mesh for the density of states): 2.8 min on 16 vCPUs (Intel Xeon)."]}}